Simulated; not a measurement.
{"formula": "NaTlMnCl5", "space_group": "C2/c", "property": "Bader charges", "method": {"name": "r²SCAN+U+rVV10 (U = 1.7 eV on Mn), with Bader's analysis of the density", "program": "our DFT code", "known_error": "In our tests on over 100 crystals, our DFT code's and VASP's mean charges of an element differed by 0.01 e in the median, and by about 0.3 e at most, in perchlorates, where our DFT code's match a calculation with all the electrons."}, "notes": ["Sites are numbered by element in the order of the structure's list, and are given only where an element's atoms differ by 0.05 e or more.", "A Bader charge is not an oxidation state: in a salt it's usually smaller, and in an alloy it also counts how the atoms share the space.", "Our own script averages the atoms' charges, and gives any maximum of the density on a bond between two like atoms of a non-metal or metalloid to those atoms.", "The values leave out spin–orbit coupling.", "The remaining notes are on the crystal's structure and ground state.", "In our tests on five chlorides and bromides, the gap in r²SCAN with a U was up to 1.5 eV too narrow.", "r²SCAN+U+rVV10 can choose the wrong magnetic order, or give one to a crystal that really has none."], "caution": "The crystal's structure or ground state is in some doubt; see the notes after the results.", "structure": {"cell": {"a": 8.305, "b": 12.971, "c": 9.315, "beta": 119.04}, "sites": [["Na", "4a", 0, 0, 0], ["Tl", "4e", 0, 0.32, 0.25], ["Mn", "4e", 0, 0.669, 0.25], ["Cl", "4e", 0, 0.0945, 0.25], ["Cl", "8f", 0.0659, 0.2171, 0.6023], ["Cl", "8f", 0.151, 0.4434, 0.9525]], "relaxed_in": "r²SCAN+U+rVV10 (U = 1.7 eV on Mn)", "starting_structure": "a calculated one from the Alexandria database"}, "values": {"mean_charges_e": {"Na": 0.88, "Tl": 0.78, "Mn": 1.55, "Cl": -0.64}, "charges_of_unlike_sites_e": {"Cl1": -0.75, "Cl2": -0.63, "Cl3": -0.6}, "mean_basin_volumes_Å3": {"Na": 9.5, "Tl": 32.1, "Mn": 12.7, "Cl": 33.0}}, "ground_state": {"method": "r²SCAN+U+rVV10", "program": "our DFT code", "energy_above_hull_meV_per_atom": 158, "magnetic_order": "ferromagnetic", "kind_of_order_is_decided_in_this_method": false}, "notes_on_the_results": {"notes": ["The remaining notes are on the crystal's structure and ground state.", "The magnetic order is undecided, since the lowest states are too close to rank with confidence.", "The gap depends on the order: in r²SCAN+U+rVV10 and on the same k-points, another state, with opposed spins and no net moment, has a gap that is 0.07 eV wider."]}, "run_times": {"this_property": ["Our DFT code, r²SCAN+U+rVV10 single point with Bader charges (16 atoms, 100 k-points, spin-polarised): 47 s on 16 vCPUs (Intel Xeon)."]}}